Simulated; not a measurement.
{"formula": "CuInZrTe3", "space_group": "P2_1/m", "property": "Bader charges", "method": {"name": "r²SCAN+rVV10, with Bader's analysis of the density", "program": "our DFT code", "known_error": "In our tests on over 100 crystals, our DFT code's and VASP's mean charges of an element differed by 0.01 e in the median, and by about 0.3 e at most, in perchlorates, where our DFT code's match a calculation with all the electrons."}, "notes": ["Sites are numbered by element in the order of the structure's list, and are given only where an element's atoms differ by 0.05 e or more.", "A Bader charge is not an oxidation state: in a salt it's usually smaller, and in an alloy it also counts how the atoms share the space.", "Our own script averages the atoms' charges, and gives any maximum of the density on a bond between two like atoms of a non-metal or metalloid to those atoms.", "The values leave out spin–orbit coupling.", "The remaining notes are on the crystal's structure and ground state.", "r²SCAN+rVV10 puts Cu's and Ag's filled d levels too high, so such a compound's gap is typically 0.6 to 1.1 eV too narrow, and can close."], "structure": {"cell": {"a": 8.471, "b": 4.063, "c": 10.505, "beta": 110.49}, "sites": [["Cu", "2e", 0.0816, 0.25, 0.1032], ["In", "2e", 0.282, 0.25, 0.7973], ["Zr", "2e", 0.7093, 0.25, 0.6736], ["Te", "2e", 0.058, 0.25, 0.3442], ["Te", "2e", 0.5582, 0.25, 0.3698], ["Te", "2e", 0.7541, 0.25, 0.9518]], "relaxed_in": "r²SCAN+rVV10", "starting_structure": "a calculated one from the Alexandria database"}, "values": {"mean_charges_e": {"Cu": 0.13, "In": 0.59, "Zr": 1.74, "Te": -0.82}, "charges_of_unlike_sites_e": {"Te1": -0.82, "Te2": -0.96, "Te3": -0.69}, "mean_basin_volumes_Å3": {"Cu": 15.1, "In": 28.6, "Zr": 15.0, "Te": 36.9}}, "ground_state": {"method": "r²SCAN+rVV10", "program": "our DFT code", "energy_above_hull_meV_per_atom": 67, "magnetic_order": "none"}, "notes_on_the_results": {"notes": ["The remaining notes are on the crystal's structure and ground state.", "Spin–orbit coupling takes the ground state's density of states at the Fermi level from 0.00 to 0.03 per eV per atom."]}, "run_times": {"this_property": ["Our DFT code, r²SCAN+rVV10 single point with Bader charges (12 atoms, 120 k-points): 17 s on 16 vCPUs (AMD EPYC)."]}}